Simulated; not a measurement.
{"formula": "CaMgSi", "space_group": "Pnma", "property": "sound speeds, the Debye temperature, and rough estimates of the thermal conductivity", "method": {"name": "Christoffel's equation for sound, starting from the crystal as relaxed in r²SCAN", "program": "VASP 6.6.1", "run_in": "r²SCAN", "by_quantity": ["Debye temperature, longitudinal speed of sound, transverse speed of sound: r²SCAN, from the elastic constants"], "in_general": "The elastic constants, from strained cells in the ground state's own method, give the speeds and the Debye temperature. Cahill's model gives the conductivity of a glass, and Slack's formula a rough one for the crystal, with no scattering calculated and the anharmonicity guessed from Poisson's ratio. In our test on 51 measured crystals, with r²SCAN's elastic constants, Slack's was typically off by a factor of 2.6, either way. The ground state's own program gives the stresses. Our own scripts fit the elastic constants to them, and apply the published formulas."}, "structure": {"cell": {"a": 7.469, "b": 4.422, "c": 8.25}, "sites": [["Ca", "4c", 0.0188, 0.25, 0.1811], ["Mg", "4c", 0.1434, 0.25, 0.564], ["Si", "4c", 0.2716, 0.25, 0.8858]], "relaxed_in": "r²SCAN", "starting_structure": "a measured one from the Crystallography Open Database"}, "values": {"longitudinal_sound_speed_of_a_polycrystal_in_km/s": 7.09, "shear_sound_speed_of_a_polycrystal_in_km/s": 4.45, "Debye_mean_of_the_sound_speeds_in_km/s": 4.88, "highest_sound_speed_in_any_direction_in_km/s": 7.55, "lowest_sound_speed_in_any_direction_in_km/s": 3.91, "acoustic_impedance_of_a_polycrystal_in_MRayl": 16.0, "Debye_temperature_from_the_elastic_constants_in_K": 513, "least_lattice_thermal_conductivity_at_300_K_by_Cahill's_model_in_W/(m_K)": 0.95, "lattice_thermal_conductivity_at_300_K_by_Slack's_formula_in_W/(m_K)": 17.3}, "notes_on_the_results": {"notes": ["Sound, from the elastic constants by VASP's r²SCAN: in a polycrystal 7.09 km/s lengthwise and 4.45 in shear, from a bulk modulus of 54.0 GPa, a shear modulus of 44.5 GPa and a density of 2.25 g/cm³. Its acoustic impedance is 16.0 MRayl.", "The three waves' speeds in km/s are 7.21, 4.50 and 4.32 along a; 7.31, 4.89 and 4.50 along b; 6.45, 4.89 and 4.32 along c. Over all directions they range from 3.91 to 7.55.", "Debye temperature: 513 K, from a mean speed of 4.88 km/s, which is over the single crystal's directions and weights the slowest waves most.", "Cahill's model gives 0.95 W/(m K) at 300 K for the conductivity that its lattice would have as a glass, which is roughly the least that it could have.", "Slack's formula gives 17 W/(m K) at 300 K, for 12 atoms in the primitive cell and a Grüneisen parameter of 1.20, which is only guessed from Poisson's ratio, 0.18. No scattering of phonons was calculated."]}, "run_times": {"this_calculation": ["The learned potential PET-OMat, finite-difference Hessian to precondition DFT's relaxation, 6 runs (12 atoms): 9 to 10 s each on 4 vCPUs (Intel Xeon), summing to 55 s.", "VASP, r²SCAN relaxation in a fixed cell for the elastic constants, 6 runs (12 atoms, 728 k-points, 3 steps): 9.2 to 15 min each on 32 vCPUs, summing to 69 min.", "Together these used 37 vCPU-hours."]}}